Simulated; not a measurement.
{"pair": "Ba–Hg", "atomic_numbers": [56, 80], "series": ["Short-range repulsion between Ba and another atom", "Short-range repulsion between Hg and another atom"], "about": "The energy of two neutral atoms as they're pushed together, over that of the separate atoms in the same method. It sets how an ion scatters and slows in plasma etching, sputtering and implantation. Each value is that of the lowest electronic state found with the nuclei at rest. A real collision can be too fast to stay in that state, and can eject electrons, and in a solid the neighbours change the last few eV.", "method": "All-electron calculations in PySCF, spin-unrestricted, with scalar relativity (spin-free X2C), Gaussian nuclei, density fitting and no spin–orbit coupling. The basis is Dyall's uncontracted all-electron triple-zeta one, to which we added even-tempered diffuse functions, and d and f functions in its gaps. It has no counterpoise correction. Of the functionals, r²SCAN is the main one, and only ωB97M-V has a term for dispersion.", "search": "At each distance r²SCAN searched the spins and the numbers of filled σ, π, δ and φ orbitals, in the like double-zeta basis, with real orbitals and the symmetry C2v. It moved one electron at a time, tried the neighbouring distances' configurations and orbitals, and tried opposite spins on the two atoms. The other methods ranked up to twelve of its configurations within 2 eV of its lowest, in that basis. Its own lowest few and each of theirs were then run in the triple-zeta basis, where each method gives its lowest. They all start from r²SCAN's orbitals, so they can miss a state that it puts higher or lacks, as where Hartree–Fock would part the two spins further, or slide into another of the same symmetry. No solution's stability was tested, so one may be a saddle point, and too high. For each free atom, up to eight within 2 eV were run in every method. A d-block atom was also run from every high-spin filling of its s and d orbitals, and of their hybrids. Under about 100 eV, Hartree–Fock then made a like search of its own for the pair, and gives the lower of its two results. MP2 and CCSD(T) weren't run on that search's states.", "correlated_methods": "CCSD(T) is unrestricted MP2 in the triple-zeta basis, plus the difference between CCSD(T) and MP2 in the double-zeta one, without its highest empty orbitals. For the pair it's the lowest over the configurations that are lowest in r²SCAN, ωB97M-V or MP2. A run with an amplitude over 0.6 has broken down, and isn't counted, for the pair or for an atom. CCSD(T) also needs the same Hartree–Fock determinant in both bases. So under 100 eV it isn't given where a jump in the difference between their MP2 correlation energies suggests otherwise, as at about 0.2% of points. MP2 and CCSD(T) correlate the outer 22 of the 136 electrons, and are given only at distances where a gap still lies between those and the rest. In MP2 tests of four heavy pairs that freeze shallow shells, that raised the repulsion by up to 4% at 20 to 110 eV, and by up to 16% at a few eV.", "formulas": "ZBL, Kr–C and Molière aren't calculations of this pair. They're the general screened Coulomb formulas that simulators of sputtering and implantation use, with the last two on Firsov's screening length, as in SDTrimSP's manual (Mutzke et al., report IPP 2019-02).", "numerical_checks": "A sample of 89 pairs was searched again, about twice as widely. Atoms with open d shells are the hardest to search, and there is one such atom in 39 of those pairs, and two in 14. Of the sample's 1845 distances, the second search was over 0.05 eV lower at 5 (at worst by 0.08 eV, for Mg–La at 2.2 Å, or 4% of its energy of 2.11 eV), and the first at 4 (at worst by 0.12 eV, for Br–Zr at 2 Å, or 7.1% of its energy of -1.67 eV). At 24 test geometries of 12 pairs, a much finer grid, exact integrals on the same density, and dropping fewer nearly dependent functions each moved r²SCAN's repulsion by at most 0.004 eV, and at most 0.7%.", "lab_check": "This sort of pair hasn't been checked against measurements, which we have only for pairs of noble gases. Pairs of noble gases missed our check against 26 curves of 14 pairs, which were fitted to the scattering of fast beams between 1954 and 1974, and mostly come from one review (Leonas, Sov. Phys. Usp. 15, 266 (1973)). At the middles of those curves, from 0.4 to 78 eV, r²SCAN's closest approach is off by a mean 5.4% (the mark was 5%, the signed mean is +3.7% and the worst 13%), CCSD(T)'s by 5.4% and the ZBL formula's by 9.7%. In its changes between pairs, of a mean 0.61 Å, r²SCAN is off by 21% (the mark was a third), with the right sign in 219 of the 222 over 0.1 Å.", "doubts": ["Some of these results are doubtful; see the notes after them."], "free_atoms_in_r²SCAN": {"Ba": {"spin": 0, "highest_filled_level_eV": -3.21}, "Hg": {"spin": 0, "highest_filled_level_eV": -7.01}}, "energies_eV": [{"distance_Å": 0.4, "r²SCAN": 9312.6, "LDA": 9290.2, "PBE0": 9308.2, "ωB97M-V": 9313.0, "Hartree–Fock": 9326.8, "ZBL": 10418.0, "Kr–C": 8921.1, "Molière": 10902.5}, {"distance_Å": 0.45, "r²SCAN": 6532.5, "LDA": 6514.0, "PBE0": 6529.9, "ωB97M-V": 6534.1, "Hartree–Fock": 6548.3, "MP2": 6542.5, "CCSD(T)": 6544.2, "ZBL": 7319.8, "Kr–C": 6179.5, "Molière": 7840.3}, {"distance_Å": 0.5, "r²SCAN": 4740.2, "LDA": 4724.3, "PBE0": 4738.6, "ωB97M-V": 4742.5, "Hartree–Fock": 4757.3, "MP2": 4751.6, "CCSD(T)": 4753.4, "ZBL": 5261.7, "Kr–C": 4378.7, "Molière": 5721.9}, {"distance_Å": 0.6, "r²SCAN": 2639.4, "LDA": 2625.6, "PBE0": 2639.4, "ωB97M-V": 2642.8, "Hartree–Fock": 2662.7, "MP2": 2651.2, "CCSD(T)": 2655.6, "ZBL": 2866.3, "Kr–C": 2319.0, "Molière": 3145.4}, {"distance_Å": 0.7, "r²SCAN": 1528.2, "LDA": 1516.9, "PBE0": 1528.6, "ωB97M-V": 1531.3, "Hartree–Fock": 1546.9, "MP2": 1536.7, "CCSD(T)": 1540.8, "ZBL": 1646.3, "Kr–C": 1295.0, "Molière": 1781.3}, {"distance_Å": 0.8, "r²SCAN": 931.8, "LDA": 922.5, "PBE0": 932.1, "ωB97M-V": 934.6, "Hartree–Fock": 949.1, "MP2": 938.9, "CCSD(T)": 941.4, "ZBL": 984.0, "Kr–C": 750.5, "Molière": 1030.3}, {"distance_Å": 0.9, "r²SCAN": 582.5, "LDA": 575.2, "PBE0": 582.7, "ωB97M-V": 584.6, "Hartree–Fock": 595.9, "MP2": 588.7, "CCSD(T)": 590.4, "ZBL": 607.2, "Kr–C": 446.6, "Molière": 605.4}, {"distance_Å": 1.0, "r²SCAN": 367.3, "LDA": 361.8, "PBE0": 367.5, "ωB97M-V": 369.1, "Hartree–Fock": 377.8, "MP2": 371.9, "CCSD(T)": 373.4, "ZBL": 385.0, "Kr–C": 271.0, "Molière": 360.2}, {"distance_Å": 1.1, "r²SCAN": 234.7, "LDA": 230.7, "PBE0": 235.0, "ωB97M-V": 236.2, "Hartree–Fock": 242.5, "MP2": 238.3, "CCSD(T)": 239.3, "ZBL": 250.0, "Kr–C": 166.7, "Molière": 216.5}, {"distance_Å": 1.2, "r²SCAN": 152.8, "LDA": 149.9, "PBE0": 153.2, "ωB97M-V": 154.0, "Hartree–Fock": 158.7, "MP2": 155.5, "CCSD(T)": 156.3, "ZBL": 165.9, "Kr–C": 103.7, "Molière": 131.2}, {"distance_Å": 1.3, "r²SCAN": 101.3, "LDA": 99.12, "PBE0": 101.8, "ωB97M-V": 102.5, "Hartree–Fock": 106.1, "MP2": 103.4, "CCSD(T)": 104.1, "ZBL": 112.3, "Kr–C": 65.09, "Molière": 80.08}, {"distance_Å": 1.4, "r²SCAN": 68.26, "LDA": 66.56, "PBE0": 68.74, "ωB97M-V": 69.32, "Hartree–Fock": 72.28, "MP2": 69.86, "CCSD(T)": 70.58, "ZBL": 77.3, "Kr–C": 41.13, "Molière": 49.16}, {"distance_Å": 1.5, "r²SCAN": 46.58, "LDA": 45.23, "PBE0": 47.07, "ωB97M-V": 47.6, "Hartree–Fock": 50.11, "MP2": 47.87, "CCSD(T)": 48.58, "ZBL": 54.08, "Kr–C": 26.13, "Molière": 30.33}, {"distance_Å": 1.6, "r²SCAN": 32.11, "LDA": 31.04, "PBE0": 32.63, "ωB97M-V": 33.12, "Hartree–Fock": 35.34, "MP2": 33.21, "CCSD(T)": 33.9, "ZBL": 38.37, "Kr–C": 16.69, "Molière": 18.8}, {"distance_Å": 1.8, "r²SCAN": 15.68, "LDA": 14.99, "PBE0": 16.23, "ωB97M-V": 16.67, "Hartree–Fock": 18.49, "MP2": 16.61, "CCSD(T)": 17.23, "ZBL": 20.02, "Kr–C": 6.886, "Molière": 7.305}, {"distance_Å": 2.0, "r²SCAN": 7.889, "LDA": 7.469, "PBE0": 8.438, "ωB97M-V": 8.857, "Hartree–Fock": 10.33, "MP2": 8.775, "CCSD(T)": 9.289, "ZBL": 10.85, "Kr–C": 2.878, "Molière": 2.874}, {"distance_Å": 2.2, "r²SCAN": 4.063, "LDA": 3.834, "PBE0": 4.581, "ωB97M-V": 4.978, "Hartree–Fock": 5.964, "MP2": 4.931, "CCSD(T)": 5.296, "ZBL": 6.047, "Kr–C": 1.215, "Molière": 1.142}, {"distance_Å": 2.4, "r²SCAN": 2.109, "LDA": 1.864, "PBE0": 2.506, "ωB97M-V": 2.876, "Hartree–Fock": 3.462, "MP2": 2.745, "CCSD(T)": 3.039, "ZBL": 3.441, "Kr–C": 0.517, "Molière": 0.458}, {"distance_Å": 2.6, "r²SCAN": 0.977, "LDA": 0.867, "PBE0": 1.352, "ωB97M-V": 1.694, "Hartree–Fock": 2.037, "MP2": 1.599, "CCSD(T)": 1.828, "ZBL": 1.989, "Kr–C": 0.222, "Molière": 0.185}, {"distance_Å": 2.8, "r²SCAN": 0.402, "LDA": 0.399, "PBE0": 0.762, "ωB97M-V": 1.051, "Hartree–Fock": 1.246, "MP2": 0.901, "CCSD(T)": 1.077, "ZBL": 1.162, "Kr–C": 0.096, "Molière": 0.075}, {"distance_Å": 3.0, "r²SCAN": 0.14, "LDA": 0.055, "PBE0": 0.464, "ωB97M-V": 0.543, "Hartree–Fock": 0.838, "MP2": 0.45, "CCSD(T)": 0.591, "ZBL": 0.685, "Kr–C": 0.041, "Molière": 0.031}, {"distance_Å": 3.25, "r²SCAN": 0.014, "LDA": -0.181, "PBE0": 0.136, "ωB97M-V": 0.198, "Hartree–Fock": 0.619, "MP2": 0.125, "CCSD(T)": 0.232, "ZBL": 0.357, "Kr–C": 0.015, "Molière": 0.01}, {"distance_Å": 3.5, "r²SCAN": -0.102, "LDA": -0.264, "PBE0": -0.016, "ωB97M-V": 0.032, "Hartree–Fock": 0.362, "MP2": -0.016, "CCSD(T)": 0.064, "ZBL": 0.188, "Kr–C": 0.005, "Molière": 0.003}], "closest_approach": {"about": "The turning point of a head-on collision with that energy in the centre-of-mass frame, by interpolating each method's energies.", "values": [{"energy_eV": 1, "distance_Å": {"r²SCAN": 2.594, "LDA": 2.562, "PBE0": 2.702, "ωB97M-V": 2.818, "Hartree–Fock": 2.902, "MP2": 2.766, "CCSD(T)": 2.826, "ZBL": 2.857, "Kr–C": 2.245, "Molière": 2.229}, "formulas'_errors_in_%_of_r²SCAN's_distance": {"ZBL": 10.1, "Kr–C": -13.4, "Molière": -14.1}, "of_the_methods_but_Hartree–Fock": {"spread_in_%_of_r²SCAN's_distance": 10.2, "against_ZBL": "all stop the atoms closer together"}}, {"energy_eV": 3, "distance_Å": {"r²SCAN": 2.294, "LDA": 2.27, "PBE0": 2.341, "ωB97M-V": 2.384, "Hartree–Fock": 2.453, "MP2": 2.369, "CCSD(T)": 2.405, "ZBL": 2.45, "Kr–C": 1.99, "Molière": 1.991}, "formulas'_errors_in_%_of_r²SCAN's_distance": {"ZBL": 6.8, "Kr–C": -13.2, "Molière": -13.2}, "of_the_methods_but_Hartree–Fock": {"spread_in_%_of_r²SCAN's_distance": 5.9, "against_ZBL": "all stop the atoms closer together"}}, {"energy_eV": 10, "distance_Å": {"r²SCAN": 1.93, "LDA": 1.915, "PBE0": 1.947, "ωB97M-V": 1.96, "Hartree–Fock": 2.012, "MP2": 1.957, "CCSD(T)": 1.975, "ZBL": 2.027, "Kr–C": 1.715, "Molière": 1.733}, "formulas'_errors_in_%_of_r²SCAN's_distance": {"ZBL": 5.0, "Kr–C": -11.1, "Molière": -10.2}, "of_the_methods_but_Hartree–Fock": {"spread_in_%_of_r²SCAN's_distance": 3.1, "against_ZBL": "all stop the atoms closer together"}}, {"energy_eV": 30, "distance_Å": {"r²SCAN": 1.619, "LDA": 1.609, "PBE0": 1.623, "ωB97M-V": 1.628, "Hartree–Fock": 1.649, "MP2": 1.628, "CCSD(T)": 1.635, "ZBL": 1.674, "Kr–C": 1.469, "Molière": 1.502}, "formulas'_errors_in_%_of_r²SCAN's_distance": {"ZBL": 3.4, "Kr–C": -9.2, "Molière": -7.2}, "of_the_methods_but_Hartree–Fock": {"spread_in_%_of_r²SCAN's_distance": 1.6, "against_ZBL": "all stop the atoms closer together"}}, {"energy_eV": 100, "distance_Å": {"r²SCAN": 1.303, "LDA": 1.298, "PBE0": 1.304, "ωB97M-V": 1.306, "Hartree–Fock": 1.315, "MP2": 1.308, "CCSD(T)": 1.31, "ZBL": 1.331, "Kr–C": 1.208, "Molière": 1.255}, "formulas'_errors_in_%_of_r²SCAN's_distance": {"ZBL": 2.1, "Kr–C": -7.3, "Molière": -3.7}, "of_the_methods_but_Hartree–Fock": {"spread_in_%_of_r²SCAN's_distance": 1.0, "against_ZBL": "all stop the atoms closer together"}}, {"energy_eV": 300, "distance_Å": {"r²SCAN": 1.045, "LDA": 1.041, "PBE0": 1.045, "ωB97M-V": 1.046, "Hartree–Fock": 1.052, "MP2": 1.048, "CCSD(T)": 1.049, "ZBL": 1.057, "Kr–C": 0.979, "Molière": 1.036}, "formulas'_errors_in_%_of_r²SCAN's_distance": {"ZBL": 1.2, "Kr–C": -6.3, "Molière": -0.9}, "of_the_methods_but_Hartree–Fock": {"spread_in_%_of_r²SCAN's_distance": 0.7, "against_ZBL": "all stop the atoms closer together"}}, {"energy_eV": 1000, "distance_Å": {"r²SCAN": 0.785, "LDA": 0.783, "PBE0": 0.785, "ωB97M-V": 0.786, "Hartree–Fock": 0.789, "MP2": 0.787, "CCSD(T)": 0.787, "ZBL": 0.797, "Kr–C": 0.747, "Molière": 0.806}, "formulas'_errors_in_%_of_r²SCAN's_distance": {"ZBL": 1.5, "Kr–C": -4.9, "Molière": 2.6}, "of_the_methods_but_Hartree–Fock": {"spread_in_%_of_r²SCAN's_distance": 0.5, "against_ZBL": "all stop the atoms closer together"}}, {"energy_eV": 3000, "distance_Å": {"r²SCAN": 0.577, "LDA": 0.577, "PBE0": 0.577, "ωB97M-V": 0.578, "Hartree–Fock": 0.579, "MP2": 0.578, "CCSD(T)": 0.578, "ZBL": 0.592, "Kr–C": 0.558, "Molière": 0.608}, "formulas'_errors_in_%_of_r²SCAN's_distance": {"ZBL": 2.6, "Kr–C": -3.3, "Molière": 5.3}, "of_the_methods_but_Hartree–Fock": {"spread_in_%_of_r²SCAN's_distance": 0.3, "against_ZBL": "all stop the atoms closer together"}}]}, "momentum_transfer_cross_section": {"about": "The classical scattering integral of 1 − cos θ over the impact area, at that energy in the centre-of-mass frame, by our own quadrature. A calculated curve counts only where it's positive, so the pair's attraction is left out. The nuclear stopping is the energy that the moving atom loses to one at rest, integrated over the impact area, and so is that area times half its loss in a head-on collision. It's for the elements' mean masses, and leaves out electronic stopping.", "values": [{"energy_eV": 100, "area_Å²": {"r²SCAN": 6.07, "LDA": 6.01, "PBE0": 6.07, "ωB97M-V": 6.09, "Hartree–Fock": 6.18, "MP2": 6.1, "CCSD(T)": 6.13, "ZBL": 6.36, "Kr–C": 5.15, "Molière": 5.49}, "formulas'_errors_in_%_of_r²SCAN's_area": {"ZBL": 4.9, "Kr–C": -15.2, "Molière": -9.5}, "nuclear_stopping": {"Ba on Hg": {"energy_in_the_laboratory_eV": 168, "eV_Å²": {"r²SCAN": 493.0, "ZBL": 517.0}}, "Hg on Ba": {"energy_in_the_laboratory_eV": 246, "eV_Å²": {"r²SCAN": 720.0, "ZBL": 755.0}}}}, {"energy_eV": 300, "area_Å²": {"r²SCAN": 3.96, "LDA": 3.94, "PBE0": 3.96, "ωB97M-V": 3.97, "Hartree–Fock": 4.01, "MP2": 3.99, "CCSD(T)": 3.99, "ZBL": 4.08, "Kr–C": 3.46, "Molière": 3.82}, "formulas'_errors_in_%_of_r²SCAN's_area": {"ZBL": 2.9, "Kr–C": -12.6, "Molière": -3.6}, "nuclear_stopping": {"Ba on Hg": {"energy_in_the_laboratory_eV": 505, "eV_Å²": {"r²SCAN": 966.0, "ZBL": 995.0}}, "Hg on Ba": {"energy_in_the_laboratory_eV": 738, "eV_Å²": {"r²SCAN": 1410.0, "ZBL": 1450.0}}}}, {"energy_eV": 1000, "area_Å²": {"r²SCAN": 2.33, "LDA": 2.32, "PBE0": 2.33, "ωB97M-V": 2.33, "Hartree–Fock": 2.35, "MP2": 2.34, "CCSD(T)": 2.34, "ZBL": 2.38, "Kr–C": 2.08, "Molière": 2.39}, "formulas'_errors_in_%_of_r²SCAN's_area": {"ZBL": 2.1, "Kr–C": -10.7, "Molière": 2.6}, "nuclear_stopping": {"Ba on Hg": {"energy_in_the_laboratory_eV": 1685, "eV_Å²": {"r²SCAN": 1890.0, "ZBL": 1930.0}}, "Hg on Ba": {"energy_in_the_laboratory_eV": 2461, "eV_Å²": {"r²SCAN": 2770.0, "ZBL": 2820.0}}}}, {"energy_eV": 3000, "area_Å²": {"r²SCAN": 1.3, "LDA": 1.3, "PBE0": 1.3, "ωB97M-V": 1.31, "Hartree–Fock": 1.31, "MP2": 1.31, "CCSD(T)": 1.31, "ZBL": 1.36, "Kr–C": 1.2, "Molière": 1.42}, "formulas'_errors_in_%_of_r²SCAN's_area": {"ZBL": 4.1, "Kr–C": -7.8, "Molière": 9.0}, "nuclear_stopping": {"Ba on Hg": {"energy_in_the_laboratory_eV": 5054, "eV_Å²": {"r²SCAN": 3180.0, "ZBL": 3310.0}}, "Hg on Ba": {"energy_in_the_laboratory_eV": 7382, "eV_Å²": {"r²SCAN": 4650.0, "ZBL": 4840.0}}}}]}, "electronic_states": {"about": "In r²SCAN. The screening is the energy as a share of the bare nuclei's repulsion. The spin is the excess of electrons with one spin over those with the other, or 2S. Where S² is well over S(S + 1), the determinant mixes several spin states, and its spin needn't be the true ground state's. Other methods' spins are given where their lowest configuration's differs. A dipole is positive if the second atom's end is. The next configuration's energy is over the lowest's, and is given only where one that was run lies within 1 eV. It has to differ in its numbers of σ, π, δ or φ electrons, or of doubly filled orbitals.", "values": [{"distance_Å": 0.4, "screening": 0.0577, "electrons": "46 σ, 54 π, 28 δ, 8 φ", "spin": 2, "S²": 2.01, "highest_filled_level_eV": -4.27, "dipole_D": -1.54, "next_configuration_eV": 0.08, "starts_tried": 15}, {"distance_Å": 0.45, "screening": 0.0456, "electrons": "46 σ, 54 π, 28 δ, 8 φ", "spin": 2, "S²": 2.01, "highest_filled_level_eV": -4.76, "dipole_D": -2.43, "starts_tried": 14}, {"distance_Å": 0.5, "screening": 0.0367, "electrons": "46 σ, 54 π, 28 δ, 8 φ", "spin": 2, "S²": 2.01, "highest_filled_level_eV": -4.41, "dipole_D": -2.69, "starts_tried": 13}, {"distance_Å": 0.6, "screening": 0.0245, "electrons": "46 σ, 55 π, 27 δ, 8 φ", "spin": 2, "S²": 2.01, "highest_filled_level_eV": -4.62, "dipole_D": -2.47, "spin_in_other_methods": {"MP2": 0}, "next_configuration_eV": 0.17, "starts_tried": 24}, {"distance_Å": 0.7, "screening": 0.0166, "electrons": "46 σ, 56 π, 28 δ, 6 φ", "spin": 2, "S²": 2.01, "highest_filled_level_eV": -2.23, "dipole_D": -1.02, "spin_in_other_methods": {"Hartree–Fock": 6}, "next_configuration_eV": 0.56, "starts_tried": 34}, {"distance_Å": 0.8, "screening": 0.0116, "electrons": "49 σ, 56 π, 27 δ, 4 φ", "spin": 2, "S²": 2.04, "highest_filled_level_eV": -2.86, "dipole_D": 2.16, "spin_in_other_methods": {"PBE0": 4, "ωB97M-V": 4, "Hartree–Fock": 4, "CCSD(T)": 4}, "next_configuration_eV": 0.06, "starts_tried": 33}, {"distance_Å": 0.9, "screening": 0.00813, "electrons": "51 σ, 56 π, 25 δ, 4 φ", "spin": 2, "S²": 2.01, "highest_filled_level_eV": -2.49, "dipole_D": -1.85, "next_configuration_eV": 0.07, "starts_tried": 25}, {"distance_Å": 1.0, "screening": 0.00569, "electrons": "50 σ, 58 π, 24 δ, 4 φ", "spin": 2, "S²": 2.02, "highest_filled_level_eV": -2.56, "dipole_D": -1.45, "next_configuration_eV": 0.48, "starts_tried": 19}, {"distance_Å": 1.1, "screening": 0.004, "electrons": "50 σ, 58 π, 24 δ, 4 φ", "spin": 2, "S²": 2.02, "highest_filled_level_eV": -2.9, "dipole_D": -3.74, "next_configuration_eV": 0.96, "starts_tried": 17}, {"distance_Å": 1.2, "screening": 0.00284, "electrons": "50 σ, 58 π, 24 δ, 4 φ", "spin": 2, "S²": 2.02, "highest_filled_level_eV": -3.1, "dipole_D": -5.19, "next_configuration_eV": 0.99, "starts_tried": 17}, {"distance_Å": 1.3, "screening": 0.00204, "electrons": "50 σ, 58 π, 24 δ, 4 φ", "spin": 2, "S²": 2.02, "highest_filled_level_eV": -3.17, "dipole_D": -6.19, "starts_tried": 17}, {"distance_Å": 1.4, "screening": 0.00148, "electrons": "50 σ, 58 π, 24 δ, 4 φ", "spin": 2, "S²": 2.02, "highest_filled_level_eV": -3.16, "dipole_D": -6.91, "starts_tried": 16}, {"distance_Å": 1.5, "screening": 0.00108, "electrons": "50 σ, 58 π, 24 δ, 4 φ", "spin": 2, "S²": 2.01, "highest_filled_level_eV": -3.09, "dipole_D": -7.41, "next_configuration_eV": 0.99, "starts_tried": 16}, {"distance_Å": 1.6, "screening": 0.000797, "electrons": "50 σ, 58 π, 24 δ, 4 φ", "spin": 2, "S²": 2.01, "highest_filled_level_eV": -2.99, "dipole_D": -7.75, "next_configuration_eV": 0.95, "starts_tried": 16}, {"distance_Å": 1.8, "screening": 0.000437, "electrons": "50 σ, 58 π, 24 δ, 4 φ", "spin": 2, "S²": 2.01, "highest_filled_level_eV": -2.76, "dipole_D": -8.13, "next_configuration_eV": 0.75, "starts_tried": 16}, {"distance_Å": 2.0, "screening": 0.000245, "electrons": "50 σ, 58 π, 24 δ, 4 φ", "spin": 2, "S²": 2.01, "highest_filled_level_eV": -2.54, "dipole_D": -8.3, "next_configuration_eV": 0.45, "starts_tried": 15}, {"distance_Å": 2.2, "screening": 0.000139, "electrons": "50 σ, 58 π, 24 δ, 4 φ", "spin": 2, "S²": 2.01, "highest_filled_level_eV": -2.37, "dipole_D": -8.36, "next_configuration_eV": 0.19, "starts_tried": 15}, {"distance_Å": 2.4, "screening": 7.85e-05, "electrons": "51 σ, 57 π, 24 δ, 4 φ", "spin": 2, "S²": 2.01, "highest_filled_level_eV": -2.91, "dipole_D": -1.61, "next_configuration_eV": 0.04, "starts_tried": 17}, {"distance_Å": 2.6, "screening": 3.94e-05, "electrons": "51 σ, 57 π, 24 δ, 4 φ", "spin": 2, "S²": 2.01, "highest_filled_level_eV": -2.93, "dipole_D": -1.65, "next_configuration_eV": 0.25, "starts_tried": 16}, {"distance_Å": 2.8, "screening": 1.74e-05, "electrons": "51 σ, 57 π, 24 δ, 4 φ", "spin": 2, "S²": 2.01, "highest_filled_level_eV": -2.8, "dipole_D": -1.8, "spin_in_other_methods": {"ωB97M-V": 0, "MP2": 0, "CCSD(T)": 0}, "next_configuration_eV": 0.43, "starts_tried": 17}, {"distance_Å": 3.0, "screening": 6.49e-06, "electrons": "51 σ, 57 π, 24 δ, 4 φ", "spin": 2, "S²": 2.01, "highest_filled_level_eV": -2.67, "dipole_D": -1.99, "spin_in_other_methods": {"LDA": 0, "PBE0": 0, "ωB97M-V": 0, "MP2": 0, "CCSD(T)": 0}, "next_configuration_eV": 0.16, "starts_tried": 17}, {"distance_Å": 3.25, "screening": 7.08e-07, "electrons": "52 σ, 56 π, 24 δ, 4 φ", "spin": 0, "S²": 0.49, "highest_filled_level_eV": -2.94, "dipole_D": 0.3, "next_configuration_eV": 0.03, "starts_tried": 16}, {"distance_Å": 3.5, "screening": -5.53e-06, "electrons": "52 σ, 56 π, 24 δ, 4 φ", "spin": 0, "S²": 0.43, "highest_filled_level_eV": -3.02, "dipole_D": 0.04, "next_configuration_eV": 0.18, "starts_tried": 16}]}, "convergence_with_the_basis": [{"distance_Å": 0.6, "r²SCAN_eV": {"double_zeta": 2697.1, "triple_zeta": 2639.4, "quadruple_zeta": 2622.8}, "triple_over_quadruple_in_%": 0.6}, {"distance_Å": 1.1, "r²SCAN_eV": {"double_zeta": 242.0, "triple_zeta": 234.7, "quadruple_zeta": 233.1}, "triple_over_quadruple_in_%": 0.7}, {"distance_Å": 1.6, "r²SCAN_eV": {"double_zeta": 32.91, "triple_zeta": 32.11, "quadruple_zeta": 31.8}, "triple_over_quadruple_in_%": 1.0}, {"distance_Å": 2.4, "r²SCAN_eV": {"double_zeta": 2.236, "triple_zeta": 2.109, "quadruple_zeta": 2.084}, "triple_over_quadruple_in_%": 1.2}], "against_VASP": {"about": "How close VASP's PAW files can come. These are other runs than those above: r²SCAN without spin and with Fermi smearing of 0.3 eV, for the pair and its atoms, so that both codes treat spin and occupations alike. The values are free energies. VASP had its PBE-made files, a cubic box of 11 Å and the stated cutoff. Its error is against PySCF with all electrons, and includes those of its frozen cores, its overlapping spheres, its cutoff and its box, and that of PySCF's basis. The box's reached 3.5% in tests with Cs, at 3 eV. VASP's error is given as a percentage only where the all-electron repulsion is over 3 eV. A null is a run that didn't converge or finish, as VASP's may not where its spheres overlap far.", "values": [{"distance_Å": 1.1, "all_electrons_eV": 234.9, "VASP_eV": {"Ba_sv and Hg at 400 eV": 239.2, "Ba_sv_GW and Hg_sv_GW at 900 eV": 228.4}, "error_in_%": {"Ba_sv and Hg at 400 eV": 1.9, "Ba_sv_GW and Hg_sv_GW at 900 eV": -2.8}}, {"distance_Å": 1.2, "all_electrons_eV": 153.0, "VASP_eV": {"Ba_sv and Hg at 400 eV": 171.1, "Ba_sv_GW and Hg_sv_GW at 900 eV": 153.1}, "error_in_%": {"Ba_sv and Hg at 400 eV": 11.8, "Ba_sv_GW and Hg_sv_GW at 900 eV": 0.1}}, {"distance_Å": 1.3, "all_electrons_eV": 101.5, "VASP_eV": {"Ba_sv and Hg at 400 eV": 122.8, "Ba_sv_GW and Hg_sv_GW at 900 eV": 102.9}, "error_in_%": {"Ba_sv and Hg at 400 eV": 21.0, "Ba_sv_GW and Hg_sv_GW at 900 eV": 1.4}}, {"distance_Å": 1.4, "all_electrons_eV": 68.48, "VASP_eV": {"Ba_sv and Hg at 400 eV": 87.51, "Ba_sv_GW and Hg_sv_GW at 900 eV": 69.67}, "error_in_%": {"Ba_sv and Hg at 400 eV": 27.8, "Ba_sv_GW and Hg_sv_GW at 900 eV": 1.7}}, {"distance_Å": 1.5, "all_electrons_eV": 46.77, "VASP_eV": {"Ba_sv and Hg at 400 eV": 61.45, "Ba_sv_GW and Hg_sv_GW at 900 eV": 47.53}, "error_in_%": {"Ba_sv and Hg at 400 eV": 31.4, "Ba_sv_GW and Hg_sv_GW at 900 eV": 1.6}}, {"distance_Å": 1.6, "all_electrons_eV": 32.27, "VASP_eV": {"Ba_sv and Hg at 400 eV": 42.64, "Ba_sv_GW and Hg_sv_GW at 900 eV": 32.72}, "error_in_%": {"Ba_sv and Hg at 400 eV": 32.1, "Ba_sv_GW and Hg_sv_GW at 900 eV": 1.4}}, {"distance_Å": 1.8, "all_electrons_eV": 15.73, "VASP_eV": {"Ba_sv and Hg at 400 eV": 20.23, "Ba_sv_GW and Hg_sv_GW at 900 eV": 15.91}, "error_in_%": {"Ba_sv and Hg at 400 eV": 28.6, "Ba_sv_GW and Hg_sv_GW at 900 eV": 1.1}}, {"distance_Å": 2.0, "all_electrons_eV": 7.828, "VASP_eV": {"Ba_sv and Hg at 400 eV": 9.71, "Ba_sv_GW and Hg_sv_GW at 900 eV": 7.931}, "error_in_%": {"Ba_sv and Hg at 400 eV": 24.0, "Ba_sv_GW and Hg_sv_GW at 900 eV": 1.3}}, {"distance_Å": 2.2, "all_electrons_eV": 3.872, "VASP_eV": {"Ba_sv and Hg at 400 eV": 4.706, "Ba_sv_GW and Hg_sv_GW at 900 eV": 3.951}, "error_in_%": {"Ba_sv and Hg at 400 eV": 21.5, "Ba_sv_GW and Hg_sv_GW at 900 eV": 2.0}}, {"distance_Å": 2.4, "all_electrons_eV": 1.818, "VASP_eV": {"Ba_sv and Hg at 400 eV": 2.22, "Ba_sv_GW and Hg_sv_GW at 900 eV": 1.89}}]}, "notes_on_the_results": {"doubts": ["At 0.8 Å a coupled-cluster amplitude is over 0.25, so one determinant describes the pair poorly, and MP2 and CCSD(T) are less sure there."]}, "run_times": ["a free atom's levels in PySCF, in r²SCAN and then Hartree–Fock, to choose its frozen core, 2 runs (1 atoms): 6 to 8 s each on 16 vCPUs (AMD EPYC).", "all-electron runs of a free atom in PySCF: a search of its configurations in r²SCAN, and then LDA, PBE0, ωB97M-V, Hartree–Fock, MP2 and CCSD(T), 2 runs (1 atoms): 48 to 113 s each on 16 vCPUs (AMD EPYC, Intel Xeon).", "all-electron runs of the pair at each distance in PySCF: a search of its configurations in r²SCAN, and then LDA, PBE0, ωB97M-V, Hartree–Fock, MP2 and CCSD(T) (2 atoms): 16,635 s on 32 vCPUs (Intel Xeon).", "a search of the pair's configurations, in all-electron Hartree–Fock in PySCF (2 atoms): 8,048 s on 32 vCPUs (Intel Xeon).", "all-electron r²SCAN single points without spin in PySCF, of the pair and its atoms (2 atoms): 298 s on 16 vCPUs (AMD EPYC)."]}